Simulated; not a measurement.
{"formula": "LiBiF4", "space_group": "I4_1/a", "property": "elastic stiffness", "method": {"name": "r²SCAN, from the stresses under strains of about 1% with the atoms relaxed, at 0 K", "program": "dft", "known_error": "In our tests of r²SCAN on semiconductors and insulators without moments, the bulk modulus was typically 6% from the measured one (167 crystals), and the shear modulus 4%, mostly too high (57)."}, "notes": ["The constants are the independent ones, in Voigt's notation, with x along a and y in the plane of a and b.", "The first three moduli are a polycrystal's, as Hill's means of Reuss's and Voigt's bounds, and they give the sound speeds and the Debye temperature. The hydrostatic bulk modulus is a single crystal's, in the limit of zero pressure. The minimum conductivity is Cahill's estimate of what vibrations alone would carry in the same solid fully disordered, at high temperature, and isn't the crystal's.", "An elastically stable crystal can still have unstable vibrations.", "The values leave out spin–orbit coupling.", "The remaining notes are on the crystal's structure and ground state.", "Without spin–orbit coupling, the gap in r²SCAN of a compound of Pb, Bi or Po can be far wider than the real one, as it is in PbTe and Bi₂Te₃.", "With spin–orbit coupling a gap in r²SCAN is usually too narrow, so it needn't be nearer the real one than the gap without."], "caution": "The crystal's structure or ground state is in some doubt; see the notes after the results.", "structure": {"origin_choice": 2, "cell": {"a": 5.264, "c": 11.239}, "sites": [["Li", "4a", 0, 0.25, 0.125], ["Bi", "4b", 0, 0.25, 0.625], ["F", "16f", 0.158, 0.0243, 0.795]], "relaxed_in": "r²SCAN", "starting_structure": "a measured one from the Crystallography Open Database"}, "values": {"bulk_modulus_GPa": 78.6, "shear_modulus_GPa": 26.6, "young_modulus_GPa": 71.7, "poisson_ratio": 0.35, "elastically_stable": true, "elastic_constants_GPa": {"C11": 105, "C12": 55.7, "C13": 63.6, "C33": 143, "C44": 31.3, "C66": 23.5, "C16": 11.1}, "density_g_per_cm3": 6.22, "hydrostatic_bulk_modulus_GPa": 77.3, "bulk_modulus_bounds_GPa": [77.3, 79.8], "shear_modulus_bounds_GPa": [24.7, 28.5], "universal_anisotropy_index": 0.81, "bulk_over_shear_modulus": 2.95, "young_moduli_along_x_y_z_GPa": [56.1, 56.1, 92.9], "linear_compressibilities_along_x_y_z_per_TPa": [5.36, 5.36, 2.22], "longitudinal_sound_speed_km_per_s": 4.28, "transverse_sound_speed_km_per_s": 2.07, "mean_sound_speed_km_per_s": 2.32, "debye_temperature_K": 294, "minimum_lattice_thermal_conductivity_W_per_m_K": 0.85}, "ground_state": {"method": "r²SCAN", "program": "dft", "energy_above_hull_meV_per_atom": 0, "magnetic_order": "none"}, "notes_on_the_results": {"notes": ["The remaining notes are on the crystal's structure and ground state.", "Learned potentials relaxed some other structures of this formula and put them higher, and DFT didn't calculate them, so one may still be lower."]}, "run_times": {"this_property": ["r²SCAN relaxation in a fixed cell for the elastic constants, 5 runs (12 atoms, 128 k-points): from 6 s (1 step) to 17 s (4 steps) on 16 vCPUs, summing to 61 s."]}}